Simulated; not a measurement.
{"formula": "BaSr2Fe2O6", "space_group": "I4/mmm", "property": "altermagnetism and spin splitting", "method": {"name": "r²SCAN+U (U = 2.5 eV on Fe)", "program": "dft", "known_error": "Its classing of a given order agreed with a second analysis for all 137 antiferromagnets in our tests, so it is as sure as the calculated order and structure."}, "notes": ["The remaining notes are on the crystal's structure and ground state.", "In our tests on oxides, the gap in r²SCAN with a U missed measured ones by 0.5 eV on average, and was about as often too wide as too narrow.", "r²SCAN+U can choose the wrong magnetic order, or give one to a crystal that really has none."], "structure": {"cell": {"a": 3.929, "c": 20.738}, "sites": [["Ba", "2a", 0, 0, 0], ["Sr", "4e", 0, 0, 0.1823], ["Fe", "4e", 0, 0, 0.3912], ["O", "4e", 0, 0, 0.3008], ["O", "8g", 0, 0.5, 0.0915]], "relaxed_in": "r²SCAN+U (U = 2.5 eV on Fe)", "starting_structure": "a calculated one from the Open Quantum Materials Database"}, "values": {"is_altermagnet": false, "largest_spin_moment_within_a_sphere_μB": 3.7}, "ground_state": {"method": "r²SCAN+U", "program": "dft", "energy_above_hull_meV_per_atom": 29, "magnetic_order": "antiferromagnetic"}, "notes_on_the_results": {"notes": ["In the calculated order, spins are opposed in all of the Fe–Fe pairs at 3.93 Å and in all at 4.51 Å. The real crystal's pattern can be another.", "It isn't an altermagnet, since a translation takes one spin's atoms to the other's, which makes the two spins' bands the same at every k-point. None of the orders that were searched is one."]}}